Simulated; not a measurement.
{"formula": "La2Rh3Ir", "space_group": "R-3m", "property": "electric field gradients and quadrupole couplings", "method": {"name": "r²SCAN", "program": "dft", "known_error": "These runs use's own PAW data, which differ from the ground state's."}, "notes": ["The gradients are for atoms at rest. Vzz is the tensor's principal value of largest size. A coupling is the size of eQVzz/h, for the isotope's tabulated quadrupole moment Q (Stone, IAEA, INDC(NDS)-0833, 2021).", "Spin–orbit coupling is left out, which can move the gradients at and beside Ir. In our tests it moved some heavy elements' by next to nothing, and Bi's in Bi₂Se₃ by over half."], "caution": "Some of these results are doubtful; see the notes after them.", "values": {"sites": {"La": {"Vzz_1e21_V_per_m2": 1.44, "asymmetry": 0.0, "isotope": "139La", "quadrupole_coupling_size_MHz": 7.18, "highest_NQR_line_MHz": 1.54}, "Rh": {"Vzz_1e21_V_per_m2": -9.1, "asymmetry": 0.07}, "Ir": {"Vzz_1e21_V_per_m2": -24.5, "asymmetry": 0.0, "Vzz_axis": "along c", "isotope": "191Ir", "quadrupole_coupling_size_MHz": 484, "highest_NQR_line_MHz": 242}}}, "structure": {"cell": {"a": 5.419, "c": 13.277}, "sites": [["La", "6c", 0, 0, 0.3748], ["Rh", "9d", 0.5, 0, 0.5], ["Ir", "3a", 0, 0, 0]], "relaxed_in": "r²SCAN", "starting_structure": "a calculated one from the Alexandria database"}, "ground_state": {"method": "r²SCAN", "program": "dft", "energy_above_hull_meV_per_atom": 0, "magnetic_order": "none"}, "notes_on_the_results": {"notes": ["By Löwdin's projections in the DFT code, Ir's d orbitals hold 7.99 electrons, and dxy + dx²−y² − (dxz + dyz)/2 − dz² is +0.22, with z along the axis of Vzz. These counts move charge from anions to cations, so they compare only between sites with like neighbours, and to about 0.03 electron. A positive imbalance makes Vzz more positive, but uneven p orbitals, which aren't counted, often outweigh it.", "The gradient at Ir is less sure than the known error says.", "At La and Rh, a coarser mesh of k-points may change the gradient by up to a quarter, or by 0.04 × 10²¹ V/m² where it is small."]}, "run_times": {"this_property": ["r²SCAN single point with electric field gradients (6 atoms, 15×15×15 k-mesh): 48 s on 4 vCPUs (Intel Xeon).", "r²SCAN single point with electric field gradients on a coarser k-mesh as a check (6 atoms, 12×12×12 k-mesh): 39 s on 4 vCPUs (Intel Xeon).", "r²SCAN single point (6 atoms, 9×9×9 k-mesh): 18 s on 4 vCPUs (AMD EPYC).", "Together these used 7.0 vCPU-minutes."]}}